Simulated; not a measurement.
{"formula": "Na2MnZr2Se6", "space_group": "C2/m", "property": "refractive index and optical absorption", "method": {"name": "r²SCAN+rVV10 by independent particles, moved to HSE06's gap, without excitons, local fields, phonons or spin–orbit coupling", "program": "dft", "known_error": "We have no test on magnets, and in our tests on 54 other crystals with direct gaps over 1.2 eV, it missed the refractive index measured below the gap by 3% on average."}, "notes": ["In a magnet one shift for all transitions is crude, and those within an ion's own shell, which colour many such crystals, are missing.", "The onsets share the error of HSE06's gap. In our tests on eight chalcogenides of divalent manganese, HSE06 missed the measured gap by 0.3 eV on average, and was about 1 eV too narrow in the one oxide.", "The remaining notes are on the crystal's structure and ground state.", "Without a U, the gap in r²SCAN+rVV10 of a compound with moments on an open d shell can be several times too narrow.", "r²SCAN+rVV10 can choose the wrong magnetic order, or give one to a crystal that really has none."], "structure": {"cell": {"a": 6.665, "b": 11.604, "c": 7.262, "beta": 107.76}, "sites": [["Na", "4g", 0, 0.1651, 0], ["Mn", "2c", 0, 0, 0.5], ["Zr", "4h", 0, 0.3331, 0.5], ["Se", "4i", 0.2636, 0, 0.2791], ["Se", "8j", 0.2424, 0.168, 0.7218]], "relaxed_in": "r²SCAN+rVV10", "starting_structure": "a calculated one from the Alexandria database"}, "values": {"refractive_index_at_long_wavelengths": 2.75, "electronic_permittivity": 7.59, "refractive_index_at_589_nm": 3.55, "refractive_index_at_589_nm_by_polarisation": {"perpendicular to the ab plane": 2.75, "at 16° from a": 3.78, "at 16° from b": 4.03}, "birefringence_at_long_wavelengths": 0.422, "birefringence_at_589_nm": 1.279, "abbe_number": null, "onset_of_direct_absorption_at_1_per_μm_eV": 1.82, "onset_above_band_gap_eV": 0.19, "onset_of_direct_absorption_at_10_per_μm_eV": 2.12, "direct_absorption_at_589_nm_per_μm": 8.7, "efficiency_of_an_ideal_solar_cell_0.5_μm_thick_by_direct_absorption_percent": 24.1}, "ground_state": {"method": "r²SCAN+rVV10", "program": "dft", "energy_above_hull_meV_per_atom": 10, "magnetic_order": "antiferromagnetic"}, "notes_on_the_results": {"notes": ["Every transition is moved up by 0.63 eV, which makes the least direct gap 1.64 eV, as in HSE06. That is also its band gap.", "The transition across r²SCAN+rVV10's least direct gap is forbidden or nearly so: its Kane energy 2|p|²/m is under 0.01 eV. The first transition at that point whose mean Kane energy is 1 eV or more lies 1.58 eV higher.", "Some polarisation reaches 1 per μm at 1.77 eV, and at 2.04 eV all of them do, a spread of 0.27 eV. The first polarisation lies at 22° from b and the last nearly perpendicular to the ab plane, 83° apart.", "Up to 9 eV, the mean ε₂, smoothed by 0.1 eV, has peaks of 5.0 at 2.3 eV, 10 at 3.3 eV and 8.4 at 5.5 eV.", "Light of 589 nm lies above the direct gap, so the index there is the real part of a complex one, which we haven't tested and which can change fast with the wavelength. The mean index doesn't rise from 656 nm to 486, where it is 3.30 and 3.07, so it has no Abbe number.", "Sunlight (AM1.5G) offers 24.5 mA/cm² above the band gap of 1.64 eV, of which a film 500 nm thick on a mirror, with no reflection at its front, absorbs 19.6. With only the radiative loss of a perfect absorber with that gap, a film's efficiency would be 24.1%."]}, "run_times": {"this_property": ["HSE06 single point with band energies (22 atoms, 18 k-points, bands at 9 k-points, spin-polarised): 94 s on 32 vCPUs (Intel Xeon).", "r²SCAN+rVV10 single point with independent-particle optics (22 atoms, 90 k-points, 281 bands, k·p interpolation between the k-points, spin-polarised): 8.1 min on 16 vCPUs (Intel Xeon).", "r²SCAN+rVV10 single point with independent-particle optics (22 atoms, 90 k-points, 1 k-point for the optics, 63 empty bands, spin-polarised): 2.8 min on 16 vCPUs (Intel Xeon).", "Together these used 3.7 vCPU-hours."]}}